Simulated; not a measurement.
{"formula": "CsCuRhBr6", "space_group": "C2", "property": "magnetic ground state among collinear orders", "method": {"name": "r²SCAN+rVV10", "program": "dft", "known_error": "On insulators without a U in our tests, it told rightly whether a magnet has a net moment or is an antiferromagnet in 124 of 135, missed measured ordered moments by 0.4 μB on average, and gave an order to 9 of 22 that really have none. Its competing phases and elements may have used any of our builds. Put on one zero, their energies agreed within 0.13 meV per atom in nine of ten, but about one magnetic run in fifty ended in another state."}, "notes": ["The moments are spins alone, and a site's is that within a sphere whose radius is about 0.4 of its atom's shortest bond.", "A label such as Br1 counts that element's sites, in the structure's order.", "r²SCAN binds monovalent Cu in halides too weakly against divalent Cu and the metal, by 0.3 to 0.5 eV for each Cu atom in our tests against measurement. So it makes the real CuCl, CuBr and CuI unstable, and halides with less Cu too stable.", "Without a U, the gap in r²SCAN+rVV10 of a compound with moments on an open d shell can be several times too narrow."], "caution": "Some of these results are doubtful; see the notes after them.", "structure": {"cell": {"a": 6.423, "b": 11.398, "c": 8.174, "beta": 90.47}, "sites": [["Cs", "2a", 0, 0, 0], ["Cu", "2b", 0, 0.66, 0.5], ["Rh", "2b", 0, 0.3219, 0.5], ["Br", "4c", 0.147, 0.4791, 0.3286], ["Br", "4c", 0.1844, 0.1698, 0.3355], ["Br", "4c", 0.1931, 0.8102, 0.3126]], "relaxed_in": "r²SCAN+rVV10", "starting_structure": "a calculated one from the Alexandria database"}, "values": {"magnetic_order": "ferromagnetic", "kind_of_order_is_decided_in_this_method": false, "net_moment_μB_per_formula_unit": 1.0, "magnetisation_T": 0.039, "site_moments_μB": {"Cu": 0.52, "Rh": 0.03, "Br1": 0.04, "Br3": 0.04, "Br2": 0.09}, "list_of_orders_from_another_structure_or_filling": [{"order": "spins opposed in none of the Cu–Cu pairs at 6.42 Å, none at 6.54 Å and all at 8.17 Å", "energy_meV_per_magnetic_atom": -0.1}, {"order": "parallel spins", "energy_meV_per_magnetic_atom": 0}, {"order": "spins opposed in none of the Cu–Cu pairs at 6.42 Å, all at 6.54 Å and all at 8.17 Å", "energy_meV_per_magnetic_atom": 0.6}, {"order": "spins opposed in none of the Cu–Cu pairs at 6.42 Å, all at 6.54 Å and none at 8.17 Å", "energy_meV_per_magnetic_atom": 0.7}, {"order": "spins opposed in all of the Cu–Cu pairs at 6.42 Å, half at 6.54 Å and all at 8.17 Å", "energy_meV_per_magnetic_atom": 0.7}]}, "ground_state": {"method": "r²SCAN+rVV10", "program": "dft", "energy_above_hull_meV_per_atom": 83}, "notes_on_the_results": {"notes": ["By their coarse meshes of k-points, the list's energies can be several meV off.", "The runs in the list of orders had another structure, spin state or filling of the orbitals than the ground state, so their energies don't measure the coupling of its spins.", "The lowest orders that were compared lie within 1 meV per magnetic atom of each other, so in this method the crystal would order only below about 10 K, if at all, unless other pairs of spins couple more strongly.", "The crystal's relaxation began in space group P312 with 9 atoms in the primitive cell, and didn't keep that symmetry.", "The magnetic order is undecided, since the lowest states are too close to rank with confidence. One of them has opposed spins and no net moment, and the values are for another.", "No state is clearly lower than this one, of those found from 19 collinear starts. The list's distances and energies, per Cu, are from rougher runs with fewer k-points, on one structure close to the final one. With the two compared states relaxed and with the full k-points, the best other state lies 0.1 meV per Cu lower. That is so slight that parallel spins are shown by convention. In the rougher runs, an opposed order at +0.8 meV per Cu has a gap in r²SCAN+rVV10 that is 0.06 eV wider than parallel spins'. The list leaves out further states, from +0.8 up.", "The starting structure's symmetry leaves electrons in a partly filled degenerate level, so strains that split it were tried too, and led to this state.", "Parallel spins gain 105 meV per Cu on leaving the crystal's symmetry, under which the electrons share a degenerate level's orbitals equally. That comes from filling some of those orbitals rather than others, together with the distortion, and mostly from the filling if the atoms hardly move."]}}